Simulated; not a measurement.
{"step": "HCN* → CH* + N*", "face": "C49-TiSi₂(021)", "about": "Part of a network of reactions for the thermal atomic layer deposition of TiSi2 on itself. The slab was cut from the crystal at rev-vdW-DF2's lattice (a = 3.537, b = 13.585, c = 3.572 Å), and is 8.6 Å thick, with its lowest 56% of atoms held and Si outermost. In rev-vdW-DF2 it had the lowest surface energy, by only 0.1%, of 34 endings of 9 low-index faces that aren't polar, each in its smallest cell, at chemical potentials midway between those of the film's equilibria with its two neighbouring solids. In rev-vdW-DF2's tests of this slab with Cl, CO and an adatom, a finer k-mesh than the energies' moved an energy of adsorption by up to 0.010 eV (0.7%), a wider cell (where the site was the same) by 0.01 eV (0.8%), and more held layers by 0.04 eV (3.3%), where the percentages are of those energies' mean size. By rev-vdW-DF2's static energies this ending would take up more Si even at the film's Si-poor limit, so a lone fragment here binds to a face that would probably be partly covered. The solid TiSi2 of a cycle's reactions is the usual form, against which this one's static energy is -0.015 eV an atom in rev-vdW-DF2. The film is taken to be this form of the crystal, though it may grow in another, or be amorphous.", "method": "Plane-wave PAW DFT in our DFT code. rev-vdW-DF2 made the structures and vibrations, from starts that learned potentials proposed, and r²SCAN+rVV10, optB88-vdW and RPBE are single points on those structures. optB88-vdW is close kin to rev-vdW-DF2, so their agreement shows little, and RPBE has no dispersion, so it binds large fragments too weakly. A star marks what is adsorbed. Each fragment is alone in its cell on a clean face, where a film that grows is crowded and rough. Energies are electronic, with no zero-point energy unless they say so. The slab is Ti30Si60, with its lowest 50 atoms held, in a cell of 1.36 nm² by 22.5 Å, with a dipole correction. Its k-mesh is 2×2 shifted for structures and 3×3 for energies, which are extrapolated from a Gaussian smearing of 0.2 eV. Each energy had a search for lower electronic states. rev-vdW-DF2's also tested for a magnet, and the other methods have spin only where it found one. Wavenumbers are with the slab held still, so by the reduced mass the stretch of a bond to one of its atoms is too low, by up to about half where that atom is much the lighter. Reactants and products are each at their lowest found, and apart, from runs that aren't among those timed here. Free molecules and solids were relaxed in rev-vdW-DF2 too, in cells and meshes of their own, and each method has one cutoff for them and the slab. Atoms count as bonded within 1.22 times the sum of their covalent radii plus 0.1 Å, and hollows of different stacking aren't told apart.", "search": "The learned potential PET-MAD began 18 scans and 40 guesses with the bonds half made, and refined the lowest, which it also tried at 24 other places. Another learned potential climbed from 32 copies of the lowest tops. DFT tried 1 of the lowest paths, and a lower one may exist. Moves between sites and conformers are taken to be faster than the step. One calculator jumped between all these structures, which is the likely cause of any warning on its trajectory's energy.", "known_errors": ["Against 15 barriers of small molecules on Ru, Rh, Ir and NiAl, derived from measurements (three are those of functionals that match molecular beams, one of them RPBE), the mean absolute error was 0.41 eV (46% of the mean size) in rev-vdW-DF2, 0.50 (55%) in r²SCAN+rVV10, 0.35 (39%) in optB88-vdW and 0.16 (18%) in RPBE. On average rev-vdW-DF2 put the 7 from the gas 0.56 eV (77%) too low, the 5 splittings on the surface 0.29 eV (31%) too low and the 3 recombinations 0.28 eV (22%) too high. In rev-vdW-DF2, 29 differences between them of over 0.2 eV (0.87 on average) were 58% off, and 86% had the right sign. So rev-vdW-DF2 missed our pass mark (0.2 eV and 25%, with differences under 50% off and 85% right in sign). RPBE met it. Trends between faces are barely tested. No measured case had a halogen, a precursor or a large ligand, or was on Mo or a silicide.", "A random 162 steps were searched again on PET-MAD alone, about three times as hard and from another seed. In rev-vdW-DF2 its top was over 0.1 eV lower (about 14% of a typical barrier) in 24, and that much higher in 11. Only 10 of the lower ones were converged saddles that lead to the products, and those were at most 0.5 eV lower.", "As a test of the program alone, VASP made r²SCAN+rVV10 single points on the same structures for 1099 steps of smaller fragments without spin. Its barriers differed from our DFT code's by a mean 0.004 eV (0.6% of their mean size), and by at most 0.03."], "outcome": "The top is a saddle that was converged on DFT's forces, with a negative curvature along its mode. DFT relaxations from its two sides gave the structures before and after it. Those could stop at 0.05 eV/Å, so either may be a shelf and no true minimum.", "top_above_the_reactants_eV": {"rev-vdW-DF2": 0.76, "r²SCAN+rVV10": 0.71, "optB88-vdW": 0.79, "RPBE": 0.72, "range": "0.08 eV, 11% of their mean size (0.08 eV without RPBE)"}, "top_above_the_free_molecule_eV": {"rev-vdW-DF2": -1.2, "r²SCAN+rVV10": -1.3, "optB88-vdW": -1.12, "RPBE": -0.4, "range": "0.90 eV, 90% of their mean size (0.18 eV without RPBE)", "signs": "agree"}, "reaction_energy_eV": {"rev-vdW-DF2": -1.09, "r²SCAN+rVV10": -1.34, "optB88-vdW": -1.13, "RPBE": -1.08, "range": "0.26 eV, 22% of their mean size (0.25 eV without RPBE)", "signs": "agree"}, "rates": {"about": "By transition-state theory, at kT/h over the highest in free energy of the top and the two sides, with no tunnelling, diffusion or count of equivalent paths. Where two fragments meet, a constant is per site, and is to be multiplied by both coverages. The adsorbate's atoms vibrate harmonically on a rigid slab, with imaginary modes and those under 50 cm⁻¹ raised to that, which understates the entropy of what is loosely bound.", "°C": [200, 300, 400], "forward": {"rev-vdW-DF2_zero_point_change_to_the_top_eV": -0.06, "rev-vdW-DF2_prefactor_over_the_top_at_300_°C_per_s": "7.6e+12", "log10_rate_constant_per_s": {"rev-vdW-DF2": [5.4, 6.7, 7.7], "r²SCAN+rVV10": [5.9, 7.2, 8.1], "optB88-vdW": [5.0, 6.4, 7.4], "RPBE": [5.8, 7.1, 8.0], "range": [0.9, 0.8, 0.7], "range_without_RPBE": [0.9, 0.8, 0.7]}}, "backward": {"rev-vdW-DF2_zero_point_change_to_the_top_eV": -0.01, "rev-vdW-DF2_prefactor_over_the_top_at_300_°C_per_s": "3.8e+12", "log10_rate_constant_per_s": {"rev-vdW-DF2": [-7.0, -3.6, -1.2], "r²SCAN+rVV10": [-9.2, -5.4, -2.7], "optB88-vdW": [-7.8, -4.2, -1.7], "RPBE": [-6.5, -3.1, -0.8], "range": [2.7, 2.3, 1.9], "range_without_RPBE": [2.2, 1.8, 1.5]}}, "from_the_gas": {"about": "Of an ideal gas that is trapped at every collision, and then either leaves or takes this step, on 15 sites a nm².", "collisions_per_site_and_s_at_10_Pa": [16000.0, 14000.0, 13000.0], "log10_chance_per_collision": {"rev-vdW-DF2": [0.0, 0.0, 0.0], "r²SCAN+rVV10": [0.0, 0.0, 0.0], "optB88-vdW": [0.0, 0.0, 0.0], "RPBE": [-0.3, -0.8, -1.2], "range": [0.3, 0.8, 1.2], "range_without_RPBE": [0.0, 0.0, 0.0]}}}, "in_rev-vdW-DF2": {"apart": {"HCN*": "C to 1 Si and 1 Ti; N to 1 Si and 2 Ti", "CH*": "C to 2 Si and 2 Ti", "N*": "N to 2 Si and 2 Ti"}, "along_the_path": {"before": {"eV_against_the_top_on_the_structures_mesh": -0.36, "parting_C1–N3_Å": 1.43, "bonded": "C to 2 Si and 1 Ti; N to 2 Si and 1 Ti"}, "top": {"eV_against_the_top_on_the_structures_mesh": 0.0, "parting_C1–N3_Å": 1.85, "bonded": "C to 2 Si and 1 Ti; N to 2 Si and 1 Ti"}, "after": {"eV_against_the_top_on_the_structures_mesh": -1.86, "parting_C1–N3_Å": 3.53, "bonded": "C to 2 Si and 2 Ti; N to 2 Si and 2 Ti"}}, "at_the_top": {"bonds_to_the_slab_Å": {"C1–Si(s)": [1.95, 2.0], "C1–Ti(s)": [2.17], "N3–Si(s)": [1.82, 1.85], "N3–Ti(s)": [2.09]}, "own_bonds_Å": {"C1–H2": 1.1, "C1–N3": 1.85}, "bader_charge_e": -2.8, "bader_charges_e": {"C1": -1.24, "H2": 0.12, "N3": -1.68}, "work_function_eV": {"clean": 4.95, "with_it": 4.72}, "d_band_centre_of_the_bonded_atoms_when_clean_eV": 1.01, "largest_move_of_a_slab_atom_Å": 0.24, "wavenumbers_cm-1": "526i 325 426 490 506 650 741 826 3046", "structure_Å": "C1 0.00 0.00 0.53; H2 0.11 0.03 1.62; N3 -1.41 1.19 0.41; Ti(s) -0.86 0.36 -1.43; Si(s) 1.66 0.61 -0.30; Si(s) -0.63 -1.84 0.08; Si(s) -1.10 2.87 -0.21; Si(s) -3.04 0.36 0.12"}}, "notes": ["No barrier was sought between the gas and its adsorbed state."], "run_times": ["a search for a fragment's poses with the learned potential PET-MAD (93 atoms): 183 s on 16 vCPUs (AMD EPYC).", "a search for a step's saddles with the learned potential PET-MAD (93 atoms): 307 s on 16 vCPUs (AMD EPYC).", "rev-vdW-DF2 search for a saddle and its ends in our DFT code, with the learned potential PET-MAD choosing the steps (93 atoms): 310 s on 16 vCPUs (AMD EPYC).", "rev-vdW-DF2 relaxation of a slab in our DFT code (90 atoms): 52 s on 16 vCPUs (Intel Xeon).", "rev-vdW-DF2 single point on a slab in our DFT code, with a search for lower electronic states, 3 runs (90 to 93 atoms): 19 to 377 s each on 16 vCPUs (AMD EPYC, Intel Xeon).", "r²SCAN+rVV10 single point on a slab in our DFT code, with a search for lower electronic states, 2 runs (90 to 93 atoms): 137 to 239 s each on 16 vCPUs (AMD EPYC, Intel Xeon).", "optB88-vdW single point on a slab in our DFT code, with a search for lower electronic states, 2 runs (90 to 93 atoms): 43 to 46 s each on 16 vCPUs (AMD EPYC).", "RPBE single point on a slab in our DFT code, with a search for lower electronic states, 2 runs (90 to 93 atoms): 36 to 59 s each on 16 vCPUs (AMD EPYC, Intel Xeon).", "searches for saddles and their ends with a learned potential, and not DFT (93 atoms): 19 s on one shared H100.", "rev-vdW-DF2 force constants of an adsorbate by finite differences in our DFT code (93 atoms): 465 s on 16 vCPUs (Intel Xeon)."]}